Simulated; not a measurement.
{"series": "Ions by the loss of Cl from HfClX2, in the gas", "what_changes": "the ligand X", "about": "These values are gathered from the members' own records, and the series may have further members that aren't given here. A pair of members is compared in the methods that have both. The methods disagree on it if two put it in opposite orders, each by more than any stated margin, and it's otherwise too close to tell if one is within that margin. Signs are counted likewise. A percentage is null where the mean size is within the margin. Agreement between methods doesn't show that they're right.", "quantities": [{"quantity": "the threshold at 0 K of dissociative attachment, with the electron on what is lost, in eV", "methods_and_checks": ["A threshold is the least energy that an electron has to bring for the parts at rest, with no barrier or resonance calculated, and a negative one means that the step gives out energy. Single points in PySCF, in a triple-zeta basis with diffuse functions (quadruple zeta for CCSD(T)), on ωB97X-D3(BJ) structures, with a shared spin–orbit shift and, unless the value is vertical, zero-point energy. A member may never have been made. Each ion has the lowest form that any start reached. Other isomers weren't searched for, and may lie lower. Thresholds of attachment aren't checked against measurements."], "members": [{"member": "e⁻ + HfCp2Cl → HfCp2 + Cl⁻ (X = Cp)", "note": "The singlet of HfCp2 lies too close to its triplet to be sure of its spin.", "ωB97M-V": 1.93, "PBE0-D3(BJ)": 1.85, "r²SCAN-D4": 1.85, "B2GP-PLYP-D3(BJ)": 1.99}, {"member": "e⁻ + HfH2Cl → HfH2 + Cl⁻ (X = H)", "note": "In ωB97M-V, HfH2 is a mixture of spins (⟨S²⟩ is 0.32, against 0.00 for a pure singlet), and no energy is corrected for that.", "ωB97M-V": 1.81, "PBE0-D3(BJ)": 1.92, "r²SCAN-D4": 1.98, "B2GP-PLYP-D3(BJ)": 2.01, "CCSD(T)": 1.86}, {"member": "e⁻ + HfF2Cl → HfF2 + Cl⁻ (X = F)", "ωB97M-V": 1.41, "PBE0-D3(BJ)": 1.72, "r²SCAN-D4": 1.8, "B2GP-PLYP-D3(BJ)": 1.59, "CCSD(T)": 1.38}, {"member": "e⁻ + HfClBr2 → HfBr2 + Cl⁻ (X = Br)", "note": "In ωB97M-V, HfBr2 is a mixture of spins (⟨S²⟩ is 0.19, against 0.00 for a pure singlet), and no energy is corrected for that.", "ωB97M-V": 1.46, "PBE0-D3(BJ)": 1.71, "r²SCAN-D4": 1.83, "B2GP-PLYP-D3(BJ)": 1.69, "CCSD(T)": 1.58}, {"member": "e⁻ + HfCl(NH2)2 → Hf(NH2)2 + Cl⁻ (X = NH2, amido)", "ωB97M-V": 1.57, "PBE0-D3(BJ)": 1.81, "r²SCAN-D4": 2.14, "B2GP-PLYP-D3(BJ)": 1.7, "CCSD(T)": 1.54}, {"member": "e⁻ + HfCl(NMe2)2 → Hf(NMe2)2 + Cl⁻ (X = NMe2, dimethylamido)", "ωB97M-V": 1.55, "PBE0-D3(BJ)": 1.79, "r²SCAN-D4": 2.03, "B2GP-PLYP-D3(BJ)": 1.71}, {"member": "e⁻ + HfCl(OH)2 → Hf(OH)2 + Cl⁻ (X = OH, hydroxo)", "ωB97M-V": 1.45, "PBE0-D3(BJ)": 1.74, "r²SCAN-D4": 2.08, "B2GP-PLYP-D3(BJ)": 1.61, "CCSD(T)": 1.45}, {"member": "e⁻ + HfCl(OMe)2 → Hf(OMe)2 + Cl⁻ (X = OMe, methoxo)", "ωB97M-V": 1.43, "PBE0-D3(BJ)": 1.7, "r²SCAN-D4": 2.05, "B2GP-PLYP-D3(BJ)": 1.57, "CCSD(T)": 1.44}], "agreement": {"margin": 0.05, "all methods": {"on_each_member's_sign": {"agree": 8, "disagree": 0}, "on_each_pair's_order": {"agree": 6, "disagree": 10, "too_close_to_tell": 12}}, "PBE0-D3(BJ) against ωB97M-V": {"on_each_member's_sign": {"agree": 8, "disagree": 0}, "on_each_pair's_order": {"agree": 18, "disagree": 1, "too_close_to_tell": 9}, "mean_difference": 0.204, "mean_absolute_difference_as_percent_of_the_mean_size": 14.2, "mean_absolute_difference_in_changes_between_members_as_percent_of_their_mean_size": 62.3}, "r²SCAN-D4 against ωB97M-V": {"on_each_member's_sign": {"agree": 8, "disagree": 0}, "on_each_pair's_order": {"agree": 8, "disagree": 8, "too_close_to_tell": 12}, "mean_difference": 0.394, "mean_absolute_difference_as_percent_of_the_mean_size": 26.2, "mean_absolute_difference_in_changes_between_members_as_percent_of_their_mean_size": 132.1}, "B2GP-PLYP-D3(BJ) against ωB97M-V": {"on_each_member's_sign": {"agree": 8, "disagree": 0}, "on_each_pair's_order": {"agree": 18, "disagree": 0, "too_close_to_tell": 10}, "mean_difference": 0.158, "mean_absolute_difference_as_percent_of_the_mean_size": 10.0, "mean_absolute_difference_in_changes_between_members_as_percent_of_their_mean_size": 27.7}, "CCSD(T) against ωB97M-V": {"on_each_member's_sign": {"agree": 6, "disagree": 0}, "on_each_pair's_order": {"agree": 8, "disagree": 0, "too_close_to_tell": 7}, "mean_difference": 0.02, "mean_absolute_difference_as_percent_of_the_mean_size": 2.6, "mean_absolute_difference_in_changes_between_members_as_percent_of_their_mean_size": 41.2}}}, {"quantity": "the threshold at 0 K of dissociative ionisation, in eV", "methods_and_checks": ["A threshold is the least energy that an electron has to bring for the parts at rest, with no barrier or resonance calculated, and a negative one means that the step gives out energy. Single points in PySCF, in a triple-zeta basis with diffuse functions (quadruple zeta for CCSD(T)), on ωB97X-D3(BJ) structures, with a shared spin–orbit shift and, unless the value is vertical, zero-point energy. A member may never have been made. Each ion has the lowest form that any start reached. Other isomers weren't searched for, and may lie lower. The check that follows covers only the members that are marked as within it. On 16 measured thresholds of dissociative ionisation (of halomethanes, three hydrides and three carbonyls), ωB97M-V is off by a mean of 0.25 eV (2.1%), which passes the limit of 3% that was set beforehand, as do its trends."], "members": [{"member": "e⁻ + HfCp2Cl → HfCp2⁺ + Cl + 2 e⁻ (X = Cp)", "ωB97M-V": 10.74, "PBE0-D3(BJ)": 10.67, "r²SCAN-D4": 10.81, "B2GP-PLYP-D3(BJ)": 10.79}, {"member": "e⁻ + HfH2Cl → HfH2⁺ + Cl + 2 e⁻ (X = H)", "ωB97M-V": 12.47, "PBE0-D3(BJ)": 12.46, "r²SCAN-D4": 12.62, "B2GP-PLYP-D3(BJ)": 12.48, "CCSD(T)": 12.46}, {"member": "e⁻ + HfF2Cl → HfF2⁺ + Cl + 2 e⁻ (X = F)", "ωB97M-V": 12.77, "PBE0-D3(BJ)": 12.76, "r²SCAN-D4": 12.85, "B2GP-PLYP-D3(BJ)": 12.78, "CCSD(T)": 12.77}, {"member": "e⁻ + HfClBr2 → HfBr2⁺ + Cl + 2 e⁻ (X = Br)", "ωB97M-V": 12.62, "PBE0-D3(BJ)": 12.52, "r²SCAN-D4": 12.64, "B2GP-PLYP-D3(BJ)": 12.53, "CCSD(T)": 12.61}, {"member": "e⁻ + HfCl(NH2)2 → Hf(NH2)2⁺ + Cl + 2 e⁻ (X = NH2, amido)", "ωB97M-V": 11.51, "PBE0-D3(BJ)": 11.43, "r²SCAN-D4": 11.6, "B2GP-PLYP-D3(BJ)": 11.47, "CCSD(T)": 11.54}, {"member": "e⁻ + HfCl(NMe2)2 → Hf(NMe2)2⁺ + Cl + 2 e⁻ (X = NMe2, dimethylamido)", "ωB97M-V": 11.01, "PBE0-D3(BJ)": 10.92, "r²SCAN-D4": 11.04, "B2GP-PLYP-D3(BJ)": 10.93}, {"member": "e⁻ + HfCl(OH)2 → Hf(OH)2⁺ + Cl + 2 e⁻ (X = OH, hydroxo)", "ωB97M-V": 11.7, "PBE0-D3(BJ)": 11.63, "r²SCAN-D4": 11.76, "B2GP-PLYP-D3(BJ)": 11.67, "CCSD(T)": 11.71}, {"member": "e⁻ + HfCl(OMe)2 → Hf(OMe)2⁺ + Cl + 2 e⁻ (X = OMe, methoxo)", "ωB97M-V": 11.33, "PBE0-D3(BJ)": 11.23, "r²SCAN-D4": 11.36, "B2GP-PLYP-D3(BJ)": 11.23, "CCSD(T)": 11.31}], "agreement": {"margin": 0.05, "all methods": {"on_each_member's_sign": {"agree": 8, "disagree": 0}, "on_each_pair's_order": {"agree": 27, "disagree": 0, "too_close_to_tell": 1}}, "PBE0-D3(BJ) against ωB97M-V": {"on_each_member's_sign": {"agree": 8, "disagree": 0}, "on_each_pair's_order": {"agree": 28, "disagree": 0}, "mean_difference": -0.0662, "mean_absolute_difference_as_percent_of_the_mean_size": 0.6, "mean_absolute_difference_in_changes_between_members_as_percent_of_their_mean_size": 4.4}, "r²SCAN-D4 against ωB97M-V": {"on_each_member's_sign": {"agree": 8, "disagree": 0}, "on_each_pair's_order": {"agree": 27, "disagree": 0, "too_close_to_tell": 1}, "mean_difference": 0.0662, "mean_absolute_difference_as_percent_of_the_mean_size": 0.6, "mean_absolute_difference_in_changes_between_members_as_percent_of_their_mean_size": 5.3}, "B2GP-PLYP-D3(BJ) against ωB97M-V": {"on_each_member's_sign": {"agree": 8, "disagree": 0}, "on_each_pair's_order": {"agree": 27, "disagree": 0, "too_close_to_tell": 1}, "mean_difference": -0.0337, "mean_absolute_difference_as_percent_of_the_mean_size": 0.4, "mean_absolute_difference_in_changes_between_members_as_percent_of_their_mean_size": 7.1}, "CCSD(T) against ωB97M-V": {"on_each_member's_sign": {"agree": 6, "disagree": 0}, "on_each_pair's_order": {"agree": 15, "disagree": 0}, "mean_difference": 0.0, "mean_absolute_difference_as_percent_of_the_mean_size": 0.1, "mean_absolute_difference_in_changes_between_members_as_percent_of_their_mean_size": 2.8}}}, {"quantity": "the threshold at 0 K of dissociative attachment, with the electron on what remains, in eV", "methods_and_checks": ["A threshold is the least energy that an electron has to bring for the parts at rest, with no barrier or resonance calculated, and a negative one means that the step gives out energy. Single points in PySCF, in a triple-zeta basis with diffuse functions (quadruple zeta for CCSD(T)), on ωB97X-D3(BJ) structures, with a shared spin–orbit shift and, unless the value is vertical, zero-point energy. A member may never have been made. Each ion has the lowest form that any start reached. Other isomers weren't searched for, and may lie lower. Thresholds of attachment aren't checked against measurements."], "members": [{"member": "e⁻ + HfCp2Cl → HfCp2⁻ + Cl (X = Cp)", "ωB97M-V": 5.42, "PBE0-D3(BJ)": 5.07, "r²SCAN-D4": 5.05, "B2GP-PLYP-D3(BJ)": 5.31}, {"member": "e⁻ + HfH2Cl → HfH2⁻ + Cl (X = H)", "note": "In the reference determinant of B2GP-PLYP-D3(BJ), HfH2⁻ is a mixture of spins (⟨S²⟩ is 1.10, against 0.75 for a pure doublet), which makes B2GP-PLYP-D3(BJ) less sure.", "ωB97M-V": 4.86, "PBE0-D3(BJ)": 4.86, "r²SCAN-D4": 4.92, "B2GP-PLYP-D3(BJ)": 5.01, "CCSD(T)": 4.71}, {"member": "e⁻ + HfF2Cl → HfF2⁻ + Cl (X = F)", "ωB97M-V": 4.2, "PBE0-D3(BJ)": 4.32, "r²SCAN-D4": 4.52, "B2GP-PLYP-D3(BJ)": 4.27, "CCSD(T)": 4.14}, {"member": "e⁻ + HfClBr2 → HfBr2⁻ + Cl (X = Br)", "ωB97M-V": 3.7, "PBE0-D3(BJ)": 3.88, "r²SCAN-D4": 4.1, "B2GP-PLYP-D3(BJ)": 3.77, "CCSD(T)": 3.66}, {"member": "e⁻ + HfCl(NH2)2 → Hf(NH2)2⁻ + Cl (X = NH2, amido)", "ωB97M-V": 5.11, "PBE0-D3(BJ)": 5.12, "r²SCAN-D4": 5.29, "B2GP-PLYP-D3(BJ)": 5.13, "CCSD(T)": 4.95}, {"member": "e⁻ + HfCl(NMe2)2 → Hf(NMe2)2⁻ + Cl (X = NMe2, dimethylamido)", "ωB97M-V": 5.23, "PBE0-D3(BJ)": 5.22, "r²SCAN-D4": 5.36, "B2GP-PLYP-D3(BJ)": 5.27}, {"member": "e⁻ + HfCl(OH)2 → Hf(OH)2⁻ + Cl (X = OH, hydroxo)", "ωB97M-V": 4.93, "PBE0-D3(BJ)": 5.0, "r²SCAN-D4": 5.17, "B2GP-PLYP-D3(BJ)": 4.98, "CCSD(T)": 4.82}, {"member": "e⁻ + HfCl(OMe)2 → Hf(OMe)2⁻ + Cl (X = OMe, methoxo)", "ωB97M-V": 4.91, "PBE0-D3(BJ)": 4.96, "r²SCAN-D4": 5.13, "B2GP-PLYP-D3(BJ)": 4.98, "CCSD(T)": 4.84}], "agreement": {"margin": 0.05, "all methods": {"on_each_member's_sign": {"agree": 8, "disagree": 0}, "on_each_pair's_order": {"agree": 21, "disagree": 4, "too_close_to_tell": 3}}, "PBE0-D3(BJ) against ωB97M-V": {"on_each_member's_sign": {"agree": 8, "disagree": 0}, "on_each_pair's_order": {"agree": 24, "disagree": 1, "too_close_to_tell": 3}, "mean_difference": 0.00875, "mean_absolute_difference_as_percent_of_the_mean_size": 2.1, "mean_absolute_difference_in_changes_between_members_as_percent_of_their_mean_size": 25.7}, "r²SCAN-D4 against ωB97M-V": {"on_each_member's_sign": {"agree": 8, "disagree": 0}, "on_each_pair's_order": {"agree": 22, "disagree": 4, "too_close_to_tell": 2}, "mean_difference": 0.147, "mean_absolute_difference_as_percent_of_the_mean_size": 5.0, "mean_absolute_difference_in_changes_between_members_as_percent_of_their_mean_size": 39.3}, "B2GP-PLYP-D3(BJ) against ωB97M-V": {"on_each_member's_sign": {"agree": 8, "disagree": 0}, "on_each_pair's_order": {"agree": 24, "disagree": 0, "too_close_to_tell": 4}, "mean_difference": 0.045, "mean_absolute_difference_as_percent_of_the_mean_size": 1.5, "mean_absolute_difference_in_changes_between_members_as_percent_of_their_mean_size": 12.1}, "CCSD(T) against ωB97M-V": {"on_each_member's_sign": {"agree": 6, "disagree": 0}, "on_each_pair's_order": {"agree": 13, "disagree": 0, "too_close_to_tell": 2}, "mean_difference": -0.0983, "mean_absolute_difference_as_percent_of_the_mean_size": 2.1, "mean_absolute_difference_in_changes_between_members_as_percent_of_their_mean_size": 9.8}}}]}